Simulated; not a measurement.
{"formula": "Ba2Y2Bi2S", "space_group": "I4/mmm", "property": "magnetic ground state among collinear orders", "method": {"name": "r²SCAN+rVV10", "program": "dft", "known_error": "On metals with no moment on V to Ni or in an f shell in our tests, it told rightly whether a magnet has a net moment or is an antiferromagnet in 4 of 7, gave moments to 7 of 18 that have no magnetic order, and made weak magnets' moments several times too large. Its competing phases and elements may have used any of our builds. Put on one zero, their energies agreed within 0.13 meV per atom in nine of ten, but about one magnetic run in fifty ended in another state."}, "notes": ["The values leave out spin–orbit coupling."], "structure": {"cell": {"a": 5.196, "c": 17.837}, "sites": [["Ba", "4e", 0, 0, 0.174], ["Y", "4c", 0, 0.5, 0], ["Bi", "4e", 0, 0, 0.378], ["S", "2a", 0, 0, 0]], "relaxed_in": "r²SCAN+rVV10", "starting_structure": "a calculated one from the Alexandria database"}, "values": {"magnetic_order": "none", "kind_of_order_is_decided_in_this_method": true, "net_moment_μB_per_formula_unit": 0.0}, "ground_state": {"method": "r²SCAN+rVV10", "program": "dft", "energy_above_hull_meV_per_atom": 57}, "notes_on_the_results": {"notes": ["No lower state came from starting with parallel or opposed spins. The first, coarse run had moments, which died in the relaxation."]}}